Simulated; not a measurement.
{"formula": "MgGa2S4", "space_group": "C2/c", "property": "relaxed structure and ground state", "method": {"name": "PBEsol", "program": "dft", "in_general": "The crystal is relaxed with density functional theory in a plane-wave PAW code, using PBEsol, a GGA functional, with spin. DFT starts from a learned potential's guess (PET-MAD or PET-OMat) where that lies near the starting structure, and from the starting structure too where the guess goes far. A few collinear magnetic orders are tried wherever a moment survives, and the relaxation keeps the starting symmetry unless such an order lowers it. All this is at 0 K, for perfectly ordered crystals, without zero-point energy, spin–orbit coupling, a Hubbard U or long-range dispersion forces."}, "structure": {"cell": {"a": 12.765, "b": 22.573, "c": 6.375, "beta": 108.58}, "sites": [["Mg", "4e", 0, 0.0439, 0.25], ["Mg", "4e", 0, 0.2188, 0.25], ["Mg", "4e", 0, 0.869, 0.25], ["Ga", "8f", 0.1854, 0.2999, 0.8541], ["Ga", "8f", 0.2097, 0.3752, 0.382], ["Ga", "8f", 0.2143, 0.4596, 0.8835], ["S", "8f", 0.1053, 0.0444, 0.9774], ["S", "8f", 0.1075, 0.1324, 0.4781], ["S", "8f", 0.1133, 0.3034, 0.487], ["S", "8f", 0.1274, 0.2169, 0.9957], ["S", "8f", 0.1266, 0.3824, 0.0001], ["S", "8f", 0.1355, 0.4595, 0.4993]], "relaxed_in": "PBEsol", "starting_structure": "a calculated one from the Materials Project", "before_relaxation": {"space_group": "C2/c", "cell": {"a": 12.826, "b": 22.622, "c": 6.414, "beta": 108.61}, "sites": [["Mg", "4e", 0, 0.0444, 0.25], ["Mg", "4e", 0, 0.2186, 0.25], ["Mg", "4e", 0, 0.8706, 0.25], ["Ga", "8f", 0.1857, 0.2995, 0.855], ["Ga", "8f", 0.2096, 0.3751, 0.3837], ["Ga", "8f", 0.2137, 0.4597, 0.8844], ["S", "8f", 0.1067, 0.0437, 0.9813], ["S", "8f", 0.1083, 0.1322, 0.481], ["S", "8f", 0.1168, 0.3023, 0.4896], ["S", "8f", 0.1277, 0.2167, 0.9953], ["S", "8f", 0.1288, 0.3819, 0.0024], ["S", "8f", 0.1364, 0.4594, 0.5014]]}}, "values": {"volume_Å3_per_atom": 20.73, "density_g_per_cm3": 3.34, "formation_energy_eV_per_atom": -0.928, "band_gap_eV": 2.04, "least_direct_gap_eV": 2.04, "magnetic_order": "none"}, "notes_on_the_results": {"notes": ["Relaxed MgGa₂S₄: space group C2/c, 42 atoms in the primitive cell, 20.73 Å³ per atom, 3.34 g/cm³", "Neighbours: Mg1 has 6 S (2 at 2.51, 2 at 2.58 and 2 at 2.59 Å) [MgS₆ octahedron, angles 79 to 101°]. Mg2 and Mg3 have 6 S at 2.53 to 2.69 Å [MgS₆ octahedron, angles 80 to 98°]. Ga1, Ga2 and Ga3 have 4 S at 2.19 to 2.35 Å [GaS₄ tetrahedron, angles 97 to 120°]. S1 and S2 have 1 Ga at 2.19 to 2.22 Å and 3 Mg at 2.51 to 2.59 Å. S3 has 2 Ga at 2.23 and 2.26 Å (105° apart) and 1 Mg at 2.57 Å. S4 has 2 Ga at 2.30 Å (83° apart) and 2 Mg at 2.64 and 2.69 Å. S5 and S6 have 3 Ga at 2.31 to 2.35 Å. The shortest Ga–Ga distance is 3.05 Å and Mg–Mg 3.74 Å.", "Formation energy: −0.928 eV per atom, from hcp Mg (space group P6_3/mmc), α-Ga (space group Cmce) and orthorhombic S₈ (space group Fddd).", "Magnetism: no moments survive from a start with parallel spins.", "Band gap (PBEsol): 2.04 eV, direct, at Γ."]}, "run_times": {"this_calculation": ["The learned potential PET-MAD, first guess at the structure, which DFT may not use (42 atoms): 14 s on 4 vCPUs (AMD EPYC).", "PBEsol single point, 2 runs (42 atoms): 18 s (45 k-points) and 35 s (12 k-points, spin-polarised) on 16 vCPUs.", "PBEsol relaxation (42 atoms, 12 k-points, 6 steps): 20 s on 16 vCPUs (Intel Xeon).", "PBEsol single point with band energies, 2 runs (42 atoms, 12 k-points): 17 s (bands at 6 k-points) and 39 s (bands at 58 k-points) on 16 vCPUs.", "Together these used 35 vCPU-minutes."]}}